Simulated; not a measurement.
{"formula": "Sm2Al3Ge4", "space_group": "Cmce", "property": "electric field gradients and quadrupole couplings", "method": {"name": "r²SCAN", "program": "our DFT code", "known_error": "In our tests on 74 crystals, 83 quadrupole couplings of various elements lay typically 10% from the measured ones, and within 25% four times in five, though small ones can be far off."}, "notes": ["The gradients are for atoms at rest. Vzz is the tensor's principal value of largest size. A coupling is the size of eQVzz/h, for the isotope's tabulated quadrupole moment Q (Stone, IAEA, INDC(NDS)-0833, 2021). A site's number counts its element's sites in the structure's order.", "In our tests on five metals of lanthanides with 4f in the core, each relaxed in both codes, our DFT code's and VASP's gradients at atoms other than the lanthanide and Pt differed by up to a quarter, and small ones and their asymmetries by more.", "Any hyperfine field from the 4f moments of Sm is left out.", "The remaining notes are on the crystal's structure and ground state.", "Sm is calculated as trivalent, with its 4f electrons held in the core, so their moment and levels are left out. Its PAW file is pslibrary's, regenerated with an added f projector that was set by agreement with VASP."], "caution": "Some of these results are doubtful; see the notes after them.", "structure": {"cell": {"a": 6.065, "b": 14.814, "c": 7.898}, "sites": [["Sm", "8f", 0, 0.1142, 0.4184], ["Al", "4a", 0, 0, 0], ["Al", "8e", 0.25, 0.2843, 0.25], ["Ge", "8e", 0.25, 0.4538, 0.25], ["Ge", "8f", 0, 0.1868, 0.054]], "relaxed_in": "r²SCAN", "starting_structure": "a calculated one from the Materials Project"}, "values": {"sites": {"Sm": {"Vzz_1e21_V_per_m2": null}, "Al1": {"Vzz_1e21_V_per_m2": 2.14, "asymmetry": 0.55, "Vzz_axis": "at 86° to its shortest bond (to Ge)", "isotope": "27Al", "quadrupole_coupling_size_MHz": 7.58, "highest_NQR_line_MHz": 2.16}, "Al2": {"Vzz_1e21_V_per_m2": 2.5, "asymmetry": 0.86, "Vzz_axis": "at 90° to its shortest bond (to Ge)", "isotope": "27Al", "quadrupole_coupling_size_MHz": 8.85, "highest_NQR_line_MHz": 2.4}, "Ge1": {"Vzz_1e21_V_per_m2": 9.43, "asymmetry": 0.08, "isotope": "73Ge", "quadrupole_coupling_size_MHz": 44.7, "highest_NQR_line_MHz": 7.44}, "Ge2": {"Vzz_1e21_V_per_m2": 7.35, "asymmetry": 0.53, "isotope": "73Ge", "quadrupole_coupling_size_MHz": 34.8, "highest_NQR_line_MHz": 5.67}}}, "ground_state": {"method": "r²SCAN", "program": "our DFT code", "energy_above_hull_meV_per_atom": 53, "magnetic_order_without_4f_moments": "none"}, "notes_on_the_results": {"notes": ["In 10²¹ V/m², Vzz comes out as +2.38 (asymmetry 0.71) at Sm. That isn't given as a value, since the 4f electrons are frozen as a round shell, which leaves out their own gradient.", "By Löwdin's projections, Al1's p orbital along the axis of Vzz holds 0.60 electrons, and the two across it 0.67 each on average; Al2's p orbital along the axis of Vzz holds 0.59 electrons, and the two across it 0.69 each on average. These counts move charge from anions to cations, so they compare only between sites with like neighbours, and to about 0.03 electron. In our tests an imbalance of under 0.2 electron followed the gradient poorly.", "At Ge1 and Ge2, a coarser mesh of k-points may change the gradient by up to a quarter, or by 0.04 × 10²¹ V/m² where it is small.", "Where the asymmetry is near 1, Vzz's sign and axis say little."]}, "run_times": {"this_property": ["Our DFT code, r²SCAN single point with electric field gradients, 2 runs (18 atoms): 13 s (300 k-points) and 29 s (600 k-points) on 16 vCPUs (AMD EPYC).", "Our DFT code, r²SCAN single point (18 atoms, 300 k-points): 20 s on 16 vCPUs (AMD EPYC).", "Together these used 17 vCPU-minutes."]}}